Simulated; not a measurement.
{"formula": "YFeIrO6", "space_group": "P-31c", "property": "refractive index and optical absorption", "method": {"name": "r²SCAN+U by independent particles, moved to HSE06's gap, without excitons, local fields, phonons or spin–orbit coupling", "program": "dft", "known_error": "We have no test on magnets, and in our tests on 54 other crystals with direct gaps over 1.2 eV, it missed the refractive index measured below the gap by 3% on average."}, "notes": ["Spin–orbit coupling, which is left out, may change the gap and this spectrum.", "The onsets share the error of HSE06's gap. In our tests on 44 magnetic insulators of 3d metals, HSE06 missed the measured gap, mostly an edge of absorption, by 0.7 eV on average, and was usually too wide.", "The remaining notes are on the crystal's structure and ground state.", "The magnetic orders were compared without spin–orbit coupling, which is strong on Ir, and can change which is lowest.", "r²SCAN+U can choose the wrong magnetic order, or give one to a crystal that really has none."], "caution": "Some of these results are doubtful; see the notes after them.", "structure": {"cell": {"a": 5.292, "c": 8.571}, "sites": [["Y", "2c", "1/3", "2/3", 0.25], ["Fe", "2b", 0, 0, 0], ["Ir", "2d", "2/3", "1/3", 0.25], ["O", "12i", 0.0434, 0.353, 0.6228]], "relaxed_in": "r²SCAN+U (U = 2.5 eV on Fe)", "starting_structure": "a calculated one from the Alexandria database"}, "values": {"refractive_index_at_long_wavelengths": 2.99, "electronic_permittivity": 8.91, "refractive_index_at_589_nm": 3.07, "refractive_index_at_589_nm_by_polarisation": {"across c": 3.2, "along c": 3.18}, "birefringence_at_long_wavelengths": 0.145, "birefringence_at_589_nm": 0.023, "abbe_number": null, "onset_of_direct_absorption_at_1_per_μm_eV": 1.61, "onset_above_band_gap_eV": 0.33, "onset_of_direct_absorption_at_10_per_μm_eV": 1.87, "direct_absorption_at_589_nm_per_μm": 37, "efficiency_of_an_ideal_solar_cell_0.5_μm_thick_by_direct_absorption_percent": 22.4}, "ground_state": {"method": "r²SCAN+U", "program": "dft", "energy_above_hull_meV_per_atom": 168, "magnetic_order": "ferrimagnetic"}, "notes_on_the_results": {"notes": ["Every transition is moved up by 0.83 eV, which makes the least direct gap 1.60 eV, as in HSE06. The band gap in HSE06 is 1.28 eV, and without a phonon or the flip of a spin nothing is absorbed between the two.", "The transition across r²SCAN+U's least direct gap, at M, is weak: its Kane energy 2|p|²/m is 0.38 eV, as a mean over polarisations (0.13 across c and 0.88 along c). The first transition at that point whose mean Kane energy is 1 eV or more lies 1.22 eV higher.", "The polarisations' onsets lie close together: their spread, from where one reaches 1 per μm to where all do, is 0.07 eV.", "Up to 9 eV, the mean ε₂, smoothed by 0.1 eV, has peaks of 11 at 2.0 eV, 12 at 2.8 eV and 5.9 at 6.7 eV.", "Light of 589 nm lies above the direct gap, so the index there is the real part of a complex one, which we haven't tested and which can change fast with the wavelength. The mean index doesn't rise from 656 nm to 486, where it is 4.47 and 3.47, so it has no Abbe number.", "Sunlight (AM1.5G) offers 36.3 mA/cm² above the band gap of 1.28 eV, of which a film 500 nm thick on a mirror, with no reflection at its front, absorbs 25.0 by direct transitions. With only the radiative loss of a perfect absorber with that gap, a film's efficiency would be 22.4%. That is as uncertain as the absorption near the edge.", "The shift exceeds the gap that it corrects, so the strength of the absorption near the edge is uncertain. Where that absorption is strong, the index is uncertain too, even at long wavelengths. In a magnet one shift for all transitions is crude, and those within an ion's own shell, which colour many such crystals, are missing. If p, d or f levels of Ir form a band edge, spin–orbit coupling mixes them, which can brighten a weak or forbidden transition, though not one that parity forbids.", "HSE06 can hold up moments and open a false gap in a compound of a 4d or 5d metal that is really a metal, as many ruthenates and molybdates are.", "The remaining notes are on the crystal's structure and ground state.", "The crystal has moments on Ir, which has no U, and in our tests on such compounds so narrow a gap in r²SCAN+U was typically a seventh of HSE06's."]}, "run_times": {"this_property": ["HSE06 single point with band energies (18 atoms, 48 k-points, bands at 3 k-points, spin-polarised): 58 s on 16 vCPUs (AMD EPYC).", "r²SCAN+U single point with independent-particle optics, 2 runs (18 atoms, 192 k-points, spin-polarised): 31 s (1 k-point for the optics, 53 empty bands) and 6.9 min (79 empty bands, k·p interpolation between the k-points) on 16 vCPUs (AMD EPYC).", "Together these used 2.2 vCPU-hours."]}}